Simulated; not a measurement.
{"formula": "Pb", "space_group": "Fm-3m", "property": "relaxed structure and ground state", "method": {"name": "r²SCAN", "program": "VASP 6.6.1", "in_general": "The crystal is relaxed with density functional theory in VASP, a plane-wave PAW code, using r²SCAN, a meta-GGA functional, with spin. DFT starts from a learned potential's guess (PET-MAD or PET-OMat) where that lies near the starting structure, and from the starting structure too where the guess goes far. A few collinear magnetic orders are tried wherever a moment survives, and the relaxation keeps the starting symmetry unless such an order lowers it. All this is at 0 K, for perfectly ordered crystals, without zero-point energy, spin–orbit coupling, a Hubbard U or long-range dispersion forces. VASP gives the energies, forces and stresses, and our own optimiser moves the atoms and the cell, with the stress corrected for the finite cutoff."}, "structure": {"cell": {"a": 4.995}, "sites": [["Pb", "4a", 0, 0, 0]], "relaxed_in": "r²SCAN", "starting_structure": "a measured one from the Crystallography Open Database", "before_relaxation": {"space_group": "Fm-3m", "cell": {"a": 4.95}, "sites": [["Pb", "4a", 0, 0, 0]]}}, "values": {"volume_Å3_per_atom": 31.15, "density_g_per_cm3": 11.04, "formation_energy_eV_per_atom": -0.001, "cohesive_energy_eV_per_atom": 2.81, "band_gap_eV": 0.0, "magnetic_order": "none"}, "measured": ["Measured at an unlisted temperature: a = 4.950 Å (Bouad et al., Journal of Solid State Chemistry 173, 189, 2003; COD 1531228). The relaxed volume is 2.8% larger."], "notes_on_the_results": {"notes": ["Relaxed Pb: space group Fm-3m, 1 atom in the primitive cell, 31.15 Å³ per atom, 11.04 g/cm³", "Neighbours: Pb has 12 Pb at 3.53 Å [cuboctahedron].", "Formation energy: −0.001 eV per atom, from fcc Pb (space group Fm-3m).", "Magnetism: no moments survive from a start with parallel spins. The first, coarse run had moments, which died in the relaxation.", "Band gap (r²SCAN): none, so it is a metal. The density of states at the Fermi level, averaged over about 0.1 eV, is 0.48 per eV per atom."]}, "run_times": {"this_calculation": ["VASP, r²SCAN single point (1 atom, 5×5×5 k-mesh, spin-polarised, light settings): 14 s on 4 vCPUs (AMD EPYC).", "The learned potential PET-OMat, finite-difference Hessian to precondition DFT's relaxation, 3 runs (1 atom): 8 to 11 s each on 4 vCPUs (AMD EPYC), summing to 28 s.", "VASP, r²SCAN relaxation, 3 runs (1 atom, 3 steps): from 67 s (15×15×15 k-mesh) to 83 s (11×11×11 k-mesh, spin-polarised) on 4 vCPUs (AMD EPYC), summing to 3.8 min.", "VASP, r²SCAN single point with band energies (1 atom, 11×11×11 k-mesh, bands at 132 k-points): 32 s on 4 vCPUs (AMD EPYC).", "Together these used 20 vCPU-minutes."]}}